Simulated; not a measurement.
{"formula": "Al2Ge2O7", "space_group": "P2_1/c", "property": "band gap under pressure", "method": {"name": "r²SCAN, from cells of slightly less and more volume with the shape and atoms relaxed, at 0 K", "program": "dft", "known_error": "In our tests of r²SCAN on nine mostly stiff crystals without moments, the gap's dE/d ln V was on average 1.0 eV from the measured one and its dE/dP 7 meV per GPa, though a soft crystal's error per GPa can be many times that."}, "notes": ["The remaining notes are on the crystal's structure and ground state.", "The gap in r²SCAN is typically 20 to 30% too narrow, by our tests."], "structure": {"cell": {"a": 4.972, "b": 9.604, "c": 5.405, "beta": 104.47}, "sites": [["Al", "4e", 0.335, 0.1912, 0.6622], ["Ge", "4e", 0.1613, 0.6017, 0.3199], ["O", "2a", 0, 0, 0], ["O", "4e", 0.1016, 0.2194, 0.3303], ["O", "4e", 0.3067, 0.0092, 0.6436], ["O", "4e", 0.4306, 0.7113, 0.4969]], "relaxed_in": "r²SCAN", "starting_structure": "a calculated one from the Alexandria database"}, "values": {"gap_slope_with_pressure_meV_per_GPa": 41.6, "gap_slope_with_log_volume_eV": -5.36, "least_direct_gap_slope_with_log_volume_eV": -5.25, "hydrostatic_bulk_modulus_GPa": 129}, "ground_state": {"method": "r²SCAN", "program": "dft", "energy_above_hull_meV_per_atom": 73, "band_gap_eV": 4.28, "magnetic_order": "none"}, "notes_on_the_results": {"notes": ["With 2% less and more volume (steps of 0.02 in ln V), and the shape and atoms relaxed, the pressure changes by +2.68 and −2.47 GPa, which is a bulk modulus of 129 GPa. Each 1% of volume changes a by 0.23%, b by 0.37% and c by 0.44%, and the angles too.", "The r²SCAN gap changes by +103 meV when squeezed and by −112 meV when stretched, so dE/d ln V is −5.36 eV and dE/dP is 41.6 meV per GPa.", "The least direct gap changes by +103 meV when squeezed and by −107 meV when stretched, so its dE/d ln V is −5.25 eV and its dE/dP is 40.7 meV per GPa.", "The remaining notes are on the crystal's structure and ground state.", "Another structure of this formula, a measured one (COD 1001676) in space group C2/c, lies 45 meV per atom below the crystal."]}, "run_times": {"this_property": ["r²SCAN relaxation in a fixed cell, 7 runs (22 atoms, 168 k-points): from 15 s (2 steps) to 32 s (6 steps) on 16 vCPUs (AMD EPYC), summing to 2.6 min.", "r²SCAN single point with band energies, 3 runs (22 atoms, 40 k-points, bands at 80 k-points): 10 to 11 s each on 16 vCPUs (AMD EPYC), summing to 32 s.", "Together these used 50 vCPU-minutes."]}}